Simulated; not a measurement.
{"formula": "Ag6BrF7", "space_group": "R3", "property": "refractive index and optical absorption", "method": {"name": "r²SCAN by independent particles, moved to HSE06's gap, without excitons, local fields, phonons or spin–orbit coupling", "program": "dft", "known_error": "In our tests on 54 crystals with direct gaps over 1.2 eV, it missed the refractive index measured below the gap by 3% on average, while Abbe numbers were about a quarter too high, and absorption near the edge was often only half the measured."}, "notes": ["The onsets share the error of HSE06's gap. In our tests on 80 compounds of Cu or Ag, HSE06 missed the measured gap by 0.35 eV on average, and was usually too narrow.", "Coordinates of k are in the reciprocal axes of the conventional cell.", "The remaining notes are on the crystal's structure and ground state.", "r²SCAN puts Cu's and Ag's filled d levels too high, so such a compound's gap is typically 1 to 2 eV too narrow, and can close."], "caution": "Some of these results are doubtful; see the notes after them.", "values": {"refractive_index_at_long_wavelengths": 6.94, "electronic_permittivity": 48.2, "refractive_index_at_589_nm": 1.0, "refractive_index_at_589_nm_by_polarisation": {"across c": 0.8, "along c": 1.5}, "birefringence_at_long_wavelengths": 5.232, "birefringence_at_589_nm": 0.705, "abbe_number": null, "onset_of_direct_absorption_at_1_per_μm_eV": 0.3, "onset_above_band_gap_eV": 0.03, "onset_of_direct_absorption_at_10_per_μm_eV": 0.33, "direct_absorption_at_589_nm_per_μm": 15, "efficiency_of_an_ideal_solar_cell_0.5_μm_thick_by_direct_absorption_percent": 4.0}, "structure": {"cell": {"a": 7.049, "c": 15.51}, "sites": [["Ag", "9b", 0.0052, 0.3138, 0], ["Ag", "9b", -0.001, 0.6459, 0.1808], ["Br", "3a", 0, 0, 0.6004], ["F", "3a", 0, 0, 0.9546], ["F", "9b", 0.0153, 0.7559, 0.3605], ["F", "9b", 0.0498, 0.36, 0.8234]], "relaxed_in": "r²SCAN", "starting_structure": "a calculated one from the Alexandria database"}, "ground_state": {"method": "r²SCAN", "program": "dft", "energy_above_hull_meV_per_atom": 43, "magnetic_order": "none"}, "notes_on_the_results": {"notes": ["Every transition is moved up by 0.15 eV, which makes the least direct gap 0.30 eV, as in HSE06. The band gap in HSE06 is 0.27 eV, and without phonons nothing is absorbed between the two.", "The transition across r²SCAN's least direct gap, at a point near k = (0.04, 0.25, 0.96), is weak: its Kane energy 2|p|²/m is 0.14 eV, as a mean over polarisations (0.21 across c and 0.00 along c). No transition at that point up to 3.0 eV higher has a mean Kane energy of 1 eV. But absorption is strong just above that gap, so the transition across the least direct gap doesn't describe the edge.", "The polarisations' onsets lie close together: their spread, from where one reaches 1 per μm to where all do, is 0.02 eV.", "Up to 7 eV, the mean ε₂, smoothed by 0.1 eV, has a peak of 82 at 0.4 eV.", "Light of 589 nm lies above the direct gap, so the index there is the real part of a complex one, which we haven't tested and which can change fast with the wavelength. The mean index rises by 0.3417 from 656 to 486 nm, for an Abbe number of 0.0, which doesn't count, since the crystal absorbs at or near those wavelengths.", "Sunlight (AM1.5G) offers 69.0 mA/cm² above the band gap of 0.27 eV, of which a film 500 nm thick on a mirror, with no reflection at its front, absorbs 68.8. With only the radiative loss of a perfect absorber with that gap, a film's efficiency would be 4.0%.", "Where absorption is strong near so narrow a direct gap, a small error in that gap changes the index greatly, even at long wavelengths. So the index, the permittivity and any birefringence may be far off.", "The remaining notes are on the crystal's structure and ground state.", "Started from a learned potential's guess instead, DFT relaxes the crystal into another form, with space group P1 and 16.29 Å³ per atom, which is 10 meV per atom lower, and which the energy above the hull doesn't count."]}, "run_times": {"this_property": ["HSE06 single point with band energies, 4 runs (14 atoms, 4×4×4 k-mesh): from 78 s to 1.7 min (both of those: bands at 15 k-points) on 16 vCPUs (Intel Xeon), summing to 6.0 min.", "HSE06 single point (14 atoms, 4×4×4 k-mesh): 21 s on 16 vCPUs (AMD EPYC).", "r²SCAN single point with independent-particle optics (14 atoms, 162 k-points, 132 bands, k·p interpolation between the k-points): 1.8 min on 4 vCPUs (Intel Xeon).", "r²SCAN single point with independent-particle optics (14 atoms, 162 k-points, 1 k-point for the optics, 17 empty bands): 66 s on 4 vCPUs (Intel Xeon).", "Together these used 1.9 vCPU-hours."]}}